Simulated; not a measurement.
{"series": "H, at the dangling bond that H180 leaves in a stack of Si₃N₄ on the polar faces of Al₀.₂₅Ga₀.₇₅N, and in stacks of the same bonding, by the channel's share of Al", "what_changes": "the channel's share of Al", "about": "These values are gathered from the members' own records, and the series may have further members that aren't given here. A pair of members is compared in the methods that have both. The methods disagree on it if two put it in opposite orders, each by more than any stated margin, and it's otherwise too close to tell if one is within that margin. Signs are counted likewise. A percentage is null where the mean size is within the margin. Agreement between methods doesn't show that they're right.", "quantities": [{"quantity": "the binding energy against the free atoms or radicals, in eV, with the Fermi level at mid-gap in the material that each member names", "methods_and_checks": [{"for": ["0%: a dangling bond on N, backed by two Si, with GaN"], "about": "Plane-wave PAW DFT, with waves that fade out about a cutoff of 510 eV and end at 561, the one k-point (¼, ¼, ¼) and 0.01 eV of Gaussian smearing. The meta-GGA r²SCAN and the screened hybrid HSE06 each relaxed all the atoms, at a fixed lattice. The learned potential PET-MAD proposed the forms. Each defect is in its lowest held charge, and a group such as OH is whole unless a note says otherwise. A layer's band edges are calculated apart, in the same functional on a k-mesh, and lined up by the potential at its inner atoms. They are the bulk material's, and lack a thin layer's confinement, though a monolayer's are those of the lone sheet. A crystal's have r²SCAN's shift from spin–orbit coupling, which nothing else has, and a glass's lie in the tails of its bands. Against 10 measured activation energies of H₂'s reaction with dangling bonds and of the H's loss, with zero-point terms, HSE06 was 0.35 eV off on average (16% of their size). That missed our marks, but beat predicting no change between like cases. The others' mean misses were: HISS 0.36 eV (17%), r²SCAN 0.39 eV (18%). At the Si and Ge of a channel, its barriers counted from H₂ in the gas were on average 0.33 eV too low (21%), and its energies to free an H atom 0.48 eV too high (18%). Some of the measured barriers count from H₂ dissolved in the oxide, which could move that first error by 0.1 eV (6%) either way. Those are all in Si, SiGe, SiC or SiO₂, and no other material's, passivant's or step's energy was checked. r²SCAN's anharmonic X–H stretches were on average 2.6% from 12 measured ones, some of them on free surfaces. That failed our check, as it did no better between like cases than predicting no change. Against 10 measured levels of dangling bonds at Si and SiC under SiO₂, HSE06 was 0.58 eV off on average (28% of the gap). That failed our check, as it did no better between like cases than predicting no change. On Si its +1/0 levels were on average 0.31 eV too low (28%), and its 0/−1 levels 0.13 eV too high (12%). On SiC those of a C adatom over a second-layer C, which may not be the measured centre, were 2.01 eV too high (62%). On the hollow site, which was tried afterwards, its +1/0 level was 0.43 eV too low (13%), and its 0/−1 level 0.92 eV too high (28%). Against 46 measured levels of main-group defects in bulk crystals, placed in the middle of such stacks' channels, HSE06 gave a value for 43, and was 0.13 eV off on average (7% of the gap). That missed our marks, but beat predicting no change between like cases. Against 24 measured levels of transition metals placed likewise, HSE06 was 0.18 eV off on average (13% of the gap). That passed our check. Against 9 measured levels in insulators, which are less surely assigned, HSE06 gave a value for 7, and was 0.54 eV off on average (8% of the insulator's calculated gap), mostly too low. That missed our marks, but beat predicting no change between like cases. Against 36 measured valence offsets at insulators, HSE06 was 0.73 eV off on average (36% of their size), mostly too low. That missed our marks, but beat predicting no change between like cases. HSE06's isotropic hyperfine couplings were a median of 22% from 9 measured ones. That missed our marks, but beat predicting no change between like cases. For Si₃N₄ on the polar faces of GaN, the HSE06 barrier for holes from amorphous Si₃N₄ into GaN, at its (0001) face, is 0.10 eV (23%) over the median of 4 laboratories' measurements, which span 1.6 eV. For Si₃N₄ on the polar faces of GaN, the HSE06 barrier for holes from GaN into amorphous Si₃N₄, at its (000-1) face, is 0.51 eV (11% of the latter layer's calculated gap) under the median of 2 laboratories' measurements. At the nitride's K centre (a dangling bond on Si with three N behind it), HSE06 had the neutral's spin on that Si, as measured, at 6 of 6 sites, and the measured negative U at 2 of 6 sites (with no value at 1). The mean of its two levels was 1.22 eV too low (27% of the gap). This is no independent check. "}, {"for": ["25%: a dangling bond on N, backed by two Si, with Al₀.₂₅Ga₀.₇₅N"], "about": "Plane-wave PAW DFT, with waves that fade out about a cutoff of 510 eV and end at 561, the one k-point (¼, ¼, ¼) and 0.01 eV of Gaussian smearing. The meta-GGA r²SCAN and the screened hybrid HSE06 each relaxed all the atoms, at a fixed lattice. The learned potential PET-MAD proposed the forms. Each defect is in its lowest held charge, and a group such as OH is whole unless a note says otherwise. A layer's band edges are calculated apart, in the same functional on a k-mesh, and lined up by the potential at its inner atoms. They are the bulk material's, and lack a thin layer's confinement, though a monolayer's are those of the lone sheet. A crystal's have r²SCAN's shift from spin–orbit coupling, which nothing else has, and a glass's lie in the tails of its bands. Against 10 measured activation energies of H₂'s reaction with dangling bonds and of the H's loss, with zero-point terms, HSE06 was 0.35 eV off on average (16% of their size). That missed our marks, but beat predicting no change between like cases. The others' mean misses were: HISS 0.36 eV (17%), r²SCAN 0.39 eV (18%). At the Si and Ge of a channel, its barriers counted from H₂ in the gas were on average 0.33 eV too low (21%), and its energies to free an H atom 0.48 eV too high (18%). Some of the measured barriers count from H₂ dissolved in the oxide, which could move that first error by 0.1 eV (6%) either way. Those are all in Si, SiGe, SiC or SiO₂, and no other material's, passivant's or step's energy was checked. r²SCAN's anharmonic X–H stretches were on average 2.6% from 12 measured ones, some of them on free surfaces. That failed our check, as it did no better between like cases than predicting no change. Against 10 measured levels of dangling bonds at Si and SiC under SiO₂, HSE06 was 0.58 eV off on average (28% of the gap). That failed our check, as it did no better between like cases than predicting no change. On Si its +1/0 levels were on average 0.31 eV too low (28%), and its 0/−1 levels 0.13 eV too high (12%). On SiC those of a C adatom over a second-layer C, which may not be the measured centre, were 2.01 eV too high (62%). On the hollow site, which was tried afterwards, its +1/0 level was 0.43 eV too low (13%), and its 0/−1 level 0.92 eV too high (28%). Against 46 measured levels of main-group defects in bulk crystals, placed in the middle of such stacks' channels, HSE06 gave a value for 43, and was 0.13 eV off on average (7% of the gap). That missed our marks, but beat predicting no change between like cases. Against 24 measured levels of transition metals placed likewise, HSE06 was 0.18 eV off on average (13% of the gap). That passed our check. Against 9 measured levels in insulators, which are less surely assigned, HSE06 gave a value for 7, and was 0.54 eV off on average (8% of the insulator's calculated gap), mostly too low. That missed our marks, but beat predicting no change between like cases. Against 36 measured valence offsets at insulators, HSE06 was 0.73 eV off on average (36% of their size), mostly too low. That missed our marks, but beat predicting no change between like cases. HSE06's isotropic hyperfine couplings were a median of 22% from 9 measured ones. That missed our marks, but beat predicting no change between like cases. For Si₃N₄ on the polar faces of Al₀.₂₅Ga₀.₇₅N, the HSE06 barrier for holes from Al₀.₂₅Ga₀.₇₅N into amorphous Si₃N₄, at its (0001) face, is 0.83 eV (19% of the latter layer's calculated gap) under one laboratory's measurement. For Si₃N₄ on the polar faces of Al₀.₂₅Ga₀.₇₅N, the HSE06 barrier for electrons from Al₀.₂₅Ga₀.₇₅N into amorphous Si₃N₄, at its (0001) face, is 0.70 eV (94%) over one laboratory's measurement. At the nitride's K centre (a dangling bond on Si with three N behind it), HSE06 had the neutral's spin on that Si, as measured, at 6 of 6 sites, and the measured negative U at 2 of 6 sites (with no value at 1). The mean of its two levels was 1.22 eV too low (27% of the gap). This is no independent check. "}], "members": [{"member": "0%: a dangling bond on N, backed by two Si, with GaN", "note": "At mid-gap HSE06 has the charge −1 when bare, and 0 with the passivant. At the valence edge the capped site is only metastable, as HSE06 puts it 1.88 eV over the bare defect and a separate proton. The energies given are the capped site's, and no form with the H as a proton beside the bare defect is counted. Bare: In HSE06's charge +1 every held start rebonded, so that the defect left the site at which it was made, or spread into the glass. A level to a charge that stayed includes that rearrangement, which needn't be undone when the carrier returns.", "HSE06": 4.47, "HISS": 4.51, "r²SCAN": 4.28}, {"member": "25%: a dangling bond on N, backed by two Si, with Al₀.₂₅Ga₀.₇₅N", "note": "At mid-gap HSE06 has the charge −1 when bare, and 0 with the passivant. Bare: In HSE06's charge +1 every held start rebonded, so that the defect left the site at which it was made, or spread into the glass. A level to a charge that stayed includes that rearrangement, which needn't be undone when the carrier returns.", "HSE06": 4.47, "HISS": 4.53, "r²SCAN": 4.27}], "agreement": {"margin": 0.05, "all methods": {"on_each_member's_sign": {"agree": 2, "disagree": 0}, "on_each_pair's_order": {"agree": 0, "disagree": 0, "too_close_to_tell": 1}}, "HISS against HSE06": {"on_each_member's_sign": {"agree": 2, "disagree": 0}, "on_each_pair's_order": {"agree": 0, "disagree": 0, "too_close_to_tell": 1}, "mean_difference": 0.05, "mean_absolute_difference_as_percent_of_the_mean_size": 1.1, "mean_absolute_difference_in_changes_between_members_as_percent_of_their_mean_size": null}, "r²SCAN against HSE06": {"on_each_member's_sign": {"agree": 2, "disagree": 0}, "on_each_pair's_order": {"agree": 0, "disagree": 0, "too_close_to_tell": 1}, "mean_difference": -0.195, "mean_absolute_difference_as_percent_of_the_mean_size": 4.4, "mean_absolute_difference_in_changes_between_members_as_percent_of_their_mean_size": null}}}, {"quantity": "the energy that passivation takes up, in eV, with atoms exchanged with their elements and the Fermi level at mid-gap in the material that each member names", "methods_and_checks": [{"for": ["0%: a dangling bond on N, backed by two Si, with GaN"], "about": "Plane-wave PAW DFT, with waves that fade out about a cutoff of 510 eV and end at 561, the one k-point (¼, ¼, ¼) and 0.01 eV of Gaussian smearing. The meta-GGA r²SCAN and the screened hybrid HSE06 each relaxed all the atoms, at a fixed lattice. The learned potential PET-MAD proposed the forms. Each defect is in its lowest held charge, and a group such as OH is whole unless a note says otherwise. A layer's band edges are calculated apart, in the same functional on a k-mesh, and lined up by the potential at its inner atoms. They are the bulk material's, and lack a thin layer's confinement, though a monolayer's are those of the lone sheet. A crystal's have r²SCAN's shift from spin–orbit coupling, which nothing else has, and a glass's lie in the tails of its bands. Against 10 measured activation energies of H₂'s reaction with dangling bonds and of the H's loss, with zero-point terms, HSE06 was 0.35 eV off on average (16% of their size). That missed our marks, but beat predicting no change between like cases. The others' mean misses were: HISS 0.36 eV (17%), r²SCAN 0.39 eV (18%). At the Si and Ge of a channel, its barriers counted from H₂ in the gas were on average 0.33 eV too low (21%), and its energies to free an H atom 0.48 eV too high (18%). Some of the measured barriers count from H₂ dissolved in the oxide, which could move that first error by 0.1 eV (6%) either way. Those are all in Si, SiGe, SiC or SiO₂, and no other material's, passivant's or step's energy was checked. r²SCAN's anharmonic X–H stretches were on average 2.6% from 12 measured ones, some of them on free surfaces. That failed our check, as it did no better between like cases than predicting no change. Against 10 measured levels of dangling bonds at Si and SiC under SiO₂, HSE06 was 0.58 eV off on average (28% of the gap). That failed our check, as it did no better between like cases than predicting no change. On Si its +1/0 levels were on average 0.31 eV too low (28%), and its 0/−1 levels 0.13 eV too high (12%). On SiC those of a C adatom over a second-layer C, which may not be the measured centre, were 2.01 eV too high (62%). On the hollow site, which was tried afterwards, its +1/0 level was 0.43 eV too low (13%), and its 0/−1 level 0.92 eV too high (28%). Against 46 measured levels of main-group defects in bulk crystals, placed in the middle of such stacks' channels, HSE06 gave a value for 43, and was 0.13 eV off on average (7% of the gap). That missed our marks, but beat predicting no change between like cases. Against 24 measured levels of transition metals placed likewise, HSE06 was 0.18 eV off on average (13% of the gap). That passed our check. Against 9 measured levels in insulators, which are less surely assigned, HSE06 gave a value for 7, and was 0.54 eV off on average (8% of the insulator's calculated gap), mostly too low. That missed our marks, but beat predicting no change between like cases. Against 36 measured valence offsets at insulators, HSE06 was 0.73 eV off on average (36% of their size), mostly too low. That missed our marks, but beat predicting no change between like cases. HSE06's isotropic hyperfine couplings were a median of 22% from 9 measured ones. That missed our marks, but beat predicting no change between like cases. For Si₃N₄ on the polar faces of GaN, the HSE06 barrier for holes from amorphous Si₃N₄ into GaN, at its (0001) face, is 0.10 eV (23%) over the median of 4 laboratories' measurements, which span 1.6 eV. For Si₃N₄ on the polar faces of GaN, the HSE06 barrier for holes from GaN into amorphous Si₃N₄, at its (000-1) face, is 0.51 eV (11% of the latter layer's calculated gap) under the median of 2 laboratories' measurements. At the nitride's K centre (a dangling bond on Si with three N behind it), HSE06 had the neutral's spin on that Si, as measured, at 6 of 6 sites, and the measured negative U at 2 of 6 sites (with no value at 1). The mean of its two levels was 1.22 eV too low (27% of the gap). This is no independent check. "}, {"for": ["25%: a dangling bond on N, backed by two Si, with Al₀.₂₅Ga₀.₇₅N"], "about": "Plane-wave PAW DFT, with waves that fade out about a cutoff of 510 eV and end at 561, the one k-point (¼, ¼, ¼) and 0.01 eV of Gaussian smearing. The meta-GGA r²SCAN and the screened hybrid HSE06 each relaxed all the atoms, at a fixed lattice. The learned potential PET-MAD proposed the forms. Each defect is in its lowest held charge, and a group such as OH is whole unless a note says otherwise. A layer's band edges are calculated apart, in the same functional on a k-mesh, and lined up by the potential at its inner atoms. They are the bulk material's, and lack a thin layer's confinement, though a monolayer's are those of the lone sheet. A crystal's have r²SCAN's shift from spin–orbit coupling, which nothing else has, and a glass's lie in the tails of its bands. Against 10 measured activation energies of H₂'s reaction with dangling bonds and of the H's loss, with zero-point terms, HSE06 was 0.35 eV off on average (16% of their size). That missed our marks, but beat predicting no change between like cases. The others' mean misses were: HISS 0.36 eV (17%), r²SCAN 0.39 eV (18%). At the Si and Ge of a channel, its barriers counted from H₂ in the gas were on average 0.33 eV too low (21%), and its energies to free an H atom 0.48 eV too high (18%). Some of the measured barriers count from H₂ dissolved in the oxide, which could move that first error by 0.1 eV (6%) either way. Those are all in Si, SiGe, SiC or SiO₂, and no other material's, passivant's or step's energy was checked. r²SCAN's anharmonic X–H stretches were on average 2.6% from 12 measured ones, some of them on free surfaces. That failed our check, as it did no better between like cases than predicting no change. Against 10 measured levels of dangling bonds at Si and SiC under SiO₂, HSE06 was 0.58 eV off on average (28% of the gap). That failed our check, as it did no better between like cases than predicting no change. On Si its +1/0 levels were on average 0.31 eV too low (28%), and its 0/−1 levels 0.13 eV too high (12%). On SiC those of a C adatom over a second-layer C, which may not be the measured centre, were 2.01 eV too high (62%). On the hollow site, which was tried afterwards, its +1/0 level was 0.43 eV too low (13%), and its 0/−1 level 0.92 eV too high (28%). Against 46 measured levels of main-group defects in bulk crystals, placed in the middle of such stacks' channels, HSE06 gave a value for 43, and was 0.13 eV off on average (7% of the gap). That missed our marks, but beat predicting no change between like cases. Against 24 measured levels of transition metals placed likewise, HSE06 was 0.18 eV off on average (13% of the gap). That passed our check. Against 9 measured levels in insulators, which are less surely assigned, HSE06 gave a value for 7, and was 0.54 eV off on average (8% of the insulator's calculated gap), mostly too low. That missed our marks, but beat predicting no change between like cases. Against 36 measured valence offsets at insulators, HSE06 was 0.73 eV off on average (36% of their size), mostly too low. That missed our marks, but beat predicting no change between like cases. HSE06's isotropic hyperfine couplings were a median of 22% from 9 measured ones. That missed our marks, but beat predicting no change between like cases. For Si₃N₄ on the polar faces of Al₀.₂₅Ga₀.₇₅N, the HSE06 barrier for holes from Al₀.₂₅Ga₀.₇₅N into amorphous Si₃N₄, at its (0001) face, is 0.83 eV (19% of the latter layer's calculated gap) under one laboratory's measurement. For Si₃N₄ on the polar faces of Al₀.₂₅Ga₀.₇₅N, the HSE06 barrier for electrons from Al₀.₂₅Ga₀.₇₅N into amorphous Si₃N₄, at its (0001) face, is 0.70 eV (94%) over one laboratory's measurement. At the nitride's K centre (a dangling bond on Si with three N behind it), HSE06 had the neutral's spin on that Si, as measured, at 6 of 6 sites, and the measured negative U at 2 of 6 sites (with no value at 1). The mean of its two levels was 1.22 eV too low (27% of the gap). This is no independent check. "}], "members": [{"member": "0%: a dangling bond on N, backed by two Si, with GaN", "note": "At mid-gap HSE06 has the charge −1 when bare, and 0 with the passivant. At the valence edge the capped site is only metastable, as HSE06 puts it 1.88 eV over the bare defect and a separate proton. The energies given are the capped site's, and no form with the H as a proton beside the bare defect is counted. Bare: In HSE06's charge +1 every held start rebonded, so that the defect left the site at which it was made, or spread into the glass. A level to a charge that stayed includes that rearrangement, which needn't be undone when the carrier returns.", "HSE06": -2.2, "HISS": -2.25, "r²SCAN": -1.95}, {"member": "25%: a dangling bond on N, backed by two Si, with Al₀.₂₅Ga₀.₇₅N", "note": "At mid-gap HSE06 has the charge −1 when bare, and 0 with the passivant. Bare: In HSE06's charge +1 every held start rebonded, so that the defect left the site at which it was made, or spread into the glass. A level to a charge that stayed includes that rearrangement, which needn't be undone when the carrier returns.", "HSE06": -2.21, "HISS": -2.26, "r²SCAN": -1.93}], "agreement": {"margin": 0.05, "all methods": {"on_each_member's_sign": {"agree": 2, "disagree": 0}, "on_each_pair's_order": {"agree": 0, "disagree": 0, "too_close_to_tell": 1}}, "HISS against HSE06": {"on_each_member's_sign": {"agree": 2, "disagree": 0}, "on_each_pair's_order": {"agree": 0, "disagree": 0, "too_close_to_tell": 1}, "mean_difference": -0.05, "mean_absolute_difference_as_percent_of_the_mean_size": 2.3, "mean_absolute_difference_in_changes_between_members_as_percent_of_their_mean_size": null}, "r²SCAN against HSE06": {"on_each_member's_sign": {"agree": 2, "disagree": 0}, "on_each_pair's_order": {"agree": 0, "disagree": 0, "too_close_to_tell": 1}, "mean_difference": 0.265, "mean_absolute_difference_as_percent_of_the_mean_size": 12.0, "mean_absolute_difference_in_changes_between_members_as_percent_of_their_mean_size": null}}}]}